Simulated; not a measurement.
{"fragment": "CH3CCH2", "formula": "C3H5", "face": "RuAl(100)", "about": "Part of a network of reactions for the thermal atomic layer deposition of RuAl on itself. The slab was cut from the crystal at rev-vdW-DF2's lattice (a = 2.993 Å), and is 8.8 Å thick, with its lowest 57% of atoms held and Al outermost. In rev-vdW-DF2 it had the lowest surface energy of 8 endings of 5 low-index faces that aren't polar, each in its smallest cell, at chemical potentials midway between those of the film's equilibria with its two neighbouring solids. In rev-vdW-DF2's tests of this slab with Cl, CO and an adatom, a finer k-mesh than the energies' moved an energy of adsorption by up to 0.02 eV (0.9%), a wider cell (where the site was the same) by 0.02 eV (0.9%), and more held layers by 0.02 eV (1.2%), where the percentages are of those energies' mean size.", "method": "Plane-wave PAW DFT. rev-vdW-DF2 made the structures and vibrations, from starts that learned potentials proposed, and r²SCAN+rVV10, optB88-vdW and RPBE are single points on those structures. optB88-vdW is close kin to rev-vdW-DF2, so their agreement shows little, and RPBE has no dispersion, so it binds large fragments too weakly. A star marks what is adsorbed. Each fragment is alone in its cell on a clean face, where a film that grows is crowded and rough. Energies are electronic, with no zero-point energy unless they say so. The slab is Al48Ru36, with its lowest 48 atoms held, in a cell of 1.07 nm² by 25 Å, with a dipole correction. Its k-mesh is 2×2 shifted for structures and 3×3 for energies, which are extrapolated from a Gaussian smearing of 0.2 eV. Each energy had a search for lower electronic states. rev-vdW-DF2's also tested for a magnet, and the other methods have spin only where it found one. Free molecules and solids were relaxed in rev-vdW-DF2 too, in cells and meshes of their own, and each method has one cutoff for them and the slab. Atoms count as bonded within 1.22 times the sum of their covalent radii plus 0.1 Å, and hollows of different stacking aren't told apart. Wavenumbers are with the slab held still, so by the reduced mass the stretch of a bond to one of its atoms is too low, by up to about half where that atom is much the lighter.", "search": "The learned potential PET-MAD relaxed 112 starts, which were made by docking it at random sites. It then tried 64 changes to the lowest. Another learned potential relaxed 144 more starts. DFT relaxed 5 of the proposed structures.", "known_errors": ["Against 9 binding energies of H, O and small molecules on Ru, Rh and Ir, derived from measurements, the mean absolute error was 0.33 eV (29% of the mean size) in rev-vdW-DF2, 0.49 (43%) in r²SCAN+rVV10, 0.33 (29%) in optB88-vdW and 0.29 (25%) in RPBE. In rev-vdW-DF2, all of them were too strong. RPBE's error is mostly that of NH₃ and two alkanes, which it binds too weakly or not at all. In rev-vdW-DF2, 7 differences between them of over 0.2 eV (0.61 on average) were 25% off, and 100% had the right sign. So rev-vdW-DF2 missed our pass mark (0.2 eV and 25%, with differences under 50% off and 85% right in sign). Trends between faces are barely tested. No measured case had a halogen, a precursor or a large ligand, or was on Mo or a compound.", "A random 75 early fragments were searched again, about three times as hard and from another seed. In rev-vdW-DF2 that found a state over 0.1 eV lower (3% of a mean formation energy) in 6 of them, by at most 0.8 eV. The larger ones among them had had about 50 to 65 starts on PET-MAD, where later ones have 112."], "first_starts_that_became_something_else_on_PET-MAD": {"CH3CCH* + H*": 1}, "formation_energy_eV": {"reaction": "3 CH4(g) → CH3CCH2* + 3.5 H2(g)", "rev-vdW-DF2": 2.63, "r²SCAN+rVV10": 3.08, "optB88-vdW": 2.5, "RPBE": 3.32, "range": "0.82 eV, 28% of their mean size (0.58 eV without RPBE)", "signs": "agree"}, "in_rev-vdW-DF2": {"bonded": "C to 1 Al", "bonds_to_the_slab_Å": {"C4–Al(s)": [2.02]}, "own_bonds_Å": {"C1–H2": 1.1, "C1–H3": 1.1, "C1–C4": 1.35, "C4–C5": 1.51, "C5–H6": 1.1, "C5–H7": 1.1, "C5–H8": 1.11}, "bader_charge_e": -0.83, "bader_charges_e": {"C1": -0.12, "H2": -0.01, "H3": -0.04, "C4": -0.62, "C5": 0.01, "H6": -0.02, "H7": -0.01, "H8": -0.04}, "work_function_eV": {"clean": 3.36, "with_it": 3.69}, "largest_move_of_a_slab_atom_Å": 0.29, "structure_Å": "C1 0.00 0.00 2.98; H2 0.04 0.07 4.07; H3 0.97 -0.03 2.47; C4 -1.16 -0.04 2.30; C5 -2.45 0.03 3.08; H6 -3.08 -0.87 2.90; H7 -2.29 0.13 4.17; H8 -3.07 0.88 2.75; Al(s) -1.23 -0.15 0.29"}, "run_times": ["a search for a fragment's poses with the learned potential PET-MAD (92 atoms): 553 s on 16 vCPUs (AMD EPYC).", "relaxations with a learned potential, and not DFT (92 atoms): 13 s on one shared H100.", "rev-vdW-DF2 relaxation of a slab, 6 runs (84 to 92 atoms): 28 to 366 s each on 16 vCPUs (AMD EPYC).", "rev-vdW-DF2 single point on a slab, with a search for lower electronic states, 3 runs (84 to 92 atoms): 19 to 343 s each on 16 vCPUs (AMD EPYC).", "r²SCAN+rVV10 single point on a slab, with a search for lower electronic states, 2 runs (84 to 92 atoms): 89 to 175 s each on 16 vCPUs (AMD EPYC).", "optB88-vdW single point on a slab, with a search for lower electronic states, 2 runs (84 to 92 atoms): 42 to 68 s each on 16 vCPUs (AMD EPYC).", "RPBE single point on a slab, with a search for lower electronic states, 2 runs (84 to 92 atoms): 21 to 52 s each on 16 vCPUs (AMD EPYC).", "rev-vdW-DF2 force constants of an adsorbate by finite differences in the DFT code, 2 runs (92 atoms): 634 to 644 s each on 16 vCPUs (Intel Xeon)."]}